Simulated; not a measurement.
{"formula": "TlAg(CO3)2", "space_group": "R-3", "property": "elastic stiffness", "method": {"name": "r²SCAN, from the stresses under strains of about 1% with the atoms relaxed, at 0 K", "program": "dft", "known_error": "In our tests of r²SCAN on semiconductors and insulators without moments, the bulk modulus was typically 6% from the measured one (167 crystals), and the shear modulus 4%, mostly too high (57)."}, "notes": ["The constants are the independent ones, in Voigt's notation, with x along a and y in the plane of a and b.", "The first three moduli are a polycrystal's, as Hill's means of Reuss's and Voigt's bounds, and they give the sound speeds and the Debye temperature. The hydrostatic bulk modulus is a single crystal's, in the limit of zero pressure. The minimum conductivity is Cahill's estimate of what vibrations alone would carry in the same solid fully disordered, at high temperature, and isn't the crystal's.", "An elastically stable crystal can still have unstable vibrations.", "The values leave out spin–orbit coupling.", "The remaining notes are on the crystal's structure and ground state.", "r²SCAN puts Cu's and Ag's filled d levels too high, so such a compound's gap is typically 0.8 to 1.5 eV too narrow, and can close."], "structure": {"cell": {"a": 4.984, "c": 17.207}, "sites": [["Tl", "3a", 0, 0, 0], ["Ag", "3b", 0, 0, 0.5], ["C", "6c", 0, 0, 0.2593], ["O", "18f", 0.0011, 0.2586, 0.7416]], "relaxed_in": "r²SCAN", "starting_structure": "a calculated one from the Alexandria database"}, "values": {"bulk_modulus_GPa": 75.7, "shear_modulus_GPa": 20.2, "young_modulus_GPa": 55.7, "poisson_ratio": 0.38, "elastically_stable": true, "elastic_constants_GPa": {"C11": 131, "C12": 75.7, "C13": 61.8, "C33": 71.9, "C44": 17.9, "C14": 6.1, "C15": -0.1}, "density_g_per_cm3": 5.82, "hydrostatic_bulk_modulus_GPa": 69.9, "bulk_modulus_bounds_GPa": [69.9, 81.4], "shear_modulus_bounds_GPa": [18.8, 21.7], "universal_anisotropy_index": 0.94, "bulk_over_shear_modulus": 3.74, "young_moduli_along_x_y_z_GPa": [67.9, 67.9, 35.0], "linear_compressibilities_along_x_y_z_per_TPa": [1.4, 1.4, 11.5], "longitudinal_sound_speed_km_per_s": 4.2, "transverse_sound_speed_km_per_s": 1.86, "mean_sound_speed_km_per_s": 2.1, "debye_temperature_K": 271, "minimum_lattice_thermal_conductivity_W_per_m_K": 0.83}, "ground_state": {"method": "r²SCAN", "program": "dft", "energy_above_hull_meV_per_atom": 0, "magnetic_order": "none"}, "run_times": {"this_property": ["r²SCAN relaxation in a fixed cell for the elastic constants, 5 runs (10 atoms, 196 k-points): from 4 s (1 step) to 28 s (6 steps) on 16 vCPUs (Intel Xeon), summing to 74 s."]}}